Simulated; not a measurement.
{"formula": "Tl2CePuSe4", "space_group": "P2/m", "property": "relaxed structure and formation energy", "method": {"name": "r²SCAN+rVV10", "program": "dft", "known_error": "On compounds of Pa to Cm in our tests, with or without rVV10, it missed over 50 measured formation enthalpies by 0.07 to 0.08 eV per atom and 147 volumes by 2.2% on average."}, "notes": ["A learned potential took the relaxation's first steps, and DFT finished it. No distortion of lower symmetry was looked for, except any that an order of spins or orbitals brings, so the crystal may be unstable against one.", "The hull is built from a list of measured and predicted phases of these elements, in the same method. Most of those were relaxed by a learned potential and then loosely by DFT, which in a few left the potential's cell as it was.", "In our tests the cohesive energies of Th to Cm missed by up to 1 eV per atom.", "Without spin–orbit coupling, which lowers free atoms of Tl, Pb, Bi and Po, the cohesive energy is too high.", "The density takes Pu's mass number as 244.", "A label such as Tl1 counts that element's sites, in the structure's order.", "The formation energy is relative to hcp Tl, fcc Ce, distorted δ-Pu (not its usual form, antiferromagnetic in r²SCAN+rVV10, unlike the real metal) and trigonal Se.", "Our list of phases has no other structure of this formula, so none was compared.", "r²SCAN leaves the 4f electron of trivalent Ce at the Fermi level, which can make an insulator a metal. A partly filled 4f shell has several states in r²SCAN, and a calculation can end in one that is up to 0.1 eV per atom above the lowest.", "A partly filled 5f shell has several states in r²SCAN, and a calculation can end in one that is up to 0.1 eV per atom above the lowest, with another gap and another ranking of the magnetic orders.", "The moments on plutonium are the spins alone, without the orbital moment, which opposes the spin and is usually as large or larger. The real moments on plutonium, and their order, may be quite different, or they may vanish. With five 5f electrons plutonium's real moment is about 1 μB at most, and with six it is zero, so a larger spin here doesn't mean a larger real moment.", "Plutonium has no stable isotope, so this crystal is radioactive.", "r²SCAN+rVV10 can choose the wrong magnetic order, or give one to a crystal that really has none.", "The moment on Ce is the spin alone, without the orbital moment, which opposes the spin and is usually larger."], "caution": "Some of these results are doubtful; see the notes after them.", "values": {"formation_energy_eV_per_atom": -1.487, "energy_above_hull_meV_per_atom": 0, "cohesive_energy_eV_per_atom": 4.43, "band_gap_eV": 0.29, "gap_is_direct": true, "least_direct_gap_eV": 0.29, "density_g_per_cm3": 7.56, "volume_Å3_per_atom": 30.43, "magnetic_order": "ferromagnetic", "kind_of_order_is_decided_in_this_method": false, "net_moment_μB_per_formula_unit": 6.0, "dimensions_of_bonding": 3, "is_polar": false, "nearest_neighbours_Å": {"Pu–Se": 2.94, "Ce–Se": 2.97, "Tl–Se": 3.3}, "neighbours": {"Tl1": "6 Se at 3.33 Å [TlSe₆ octahedron, angles 80 to 100°]", "Tl2": "6 Se (4 at 3.30 and 2 at 3.31 Å) [TlSe₆ octahedron, angles 80 to 100°]", "Ce": "6 Se at 2.97 Å [CeSe₆ octahedron, angles 86 to 94°]", "Pu": "6 Se at 2.94 Å [PuSe₆ octahedron, angles 86 to 94°]", "Se1": "1 Pu at 2.94 Å, 2 Ce at 2.97 Å and 3 Tl (2 at 3.30 and 1 at 3.33 Å)", "Se2": "2 Pu at 2.94 Å, 1 Ce at 2.97 Å and 3 Tl (1 at 3.31 and 2 at 3.33 Å)"}, "lowest_mixture_of_other_formulas": [{"formula": "TlCeSe2", "space_group": "R-3m", "share_of_atoms": 0.5, "formation_energy_eV_per_atom": -1.577, "structure_is_by_analogy": true}, {"formula": "TlPuSe2", "space_group": "R-3m", "share_of_atoms": 0.5, "formation_energy_eV_per_atom": -1.394, "structure_is_from": "Alexandria"}], "energy_above_that_mixture_meV_per_atom": -1}, "structure": {"cell": {"a": 7.46, "b": 4.287, "c": 8.004, "beta": 108.01}, "sites": [["Tl", "1a", 0, 0, 0], ["Tl", "1e", 0.5, 0.5, 0], ["Ce", "1f", 0, 0.5, 0.5], ["Pu", "1g", 0.5, 0, 0.5], ["Se", "2m", 0.2408, 0, 0.712], ["Se", "2n", 0.2672, 0.5, 0.2906]], "relaxed_in": "r²SCAN+rVV10", "before_relaxation": {"source": "a calculated one from the Alexandria database", "space_group": "P2/m", "cell": {"a": 7.458, "b": 4.305, "c": 8.1, "beta": 107.96}, "sites": [["Tl", "1a", 0, 0, 0], ["Tl", "1e", 0.5, 0.5, 0], ["Ce", "1f", 0, 0.5, 0.5], ["Pu", "1g", 0.5, 0, 0.5], ["Se", "2m", 0.2356, 0, 0.7074], ["Se", "2n", 0.266, 0.5, 0.2958]]}}, "notes_on_the_results": {"notes": ["Through its 6 Se, Tl1 shares edges with 6 Tl, 4 Ce and 2 Pu, and corners with 6 Pu. Through its 6 Se, Tl2 shares edges with 6 Tl, 2 Ce and 4 Pu, and corners with 6 Ce. Through its 6 Se, Ce shares edges with 6 Tl, 2 Ce and 4 Pu, and corners with 6 Tl. Through its 6 Se, Pu shares edges with 6 Tl, 4 Ce and 2 Pu, and corners with 6 Tl.", "The magnetic order is undecided, since the states that were compared may fill their orbitals differently.", "The band gap is direct, at the zone-boundary point k = (0, 0.5, 0). Both edges of the gap belong to the majority spin. r²SCAN puts the filled 5f levels of plutonium too high and the empty ones too low, so the real gap may be much wider than r²SCAN's. The calculation leaves out spin–orbit coupling, which may narrow or close its gap. In our tests on 202 insulators with thallium, it took 0.15 eV off the gap in the median, and up to 1.0. Here k is in the reciprocal axes of the conventional cell.", "A further run with spin–orbit coupling isn't counted, since we couldn't show that it has the same state of the electrons.", "The electrons can settle in several states here, whose bands differ. The runs for the bands were checked against the state that gives the energy, by their energy and their gap on its k-mesh. None of the fresh runs for the bands found that state again. So the last ones each first repeated the run that gives the energy, in the DFT code, and began from its saved density, by checkpoint.read. Their times include that repeat, but their listed inputs have neither it nor that setting.", "A further start on the same structure and k-points, with the DFT code's light search for a lower state, ended 0.97 meV per atom higher, in another magnetic order. That search tries few states, and is no full test of this one's stability, so there may be a lower one, with other bands."]}, "run_times": {"relaxation_and_ground_state": ["The learned potential PET-OMat, first guess at the structure, which DFT may not use (8 atoms): 7 s on 4 vCPUs (Intel Xeon).", "r²SCAN+rVV10 single point, 4 runs (8 atoms, spin-polarised): from 4.5 min to 12 min (both of those: 80 k-points, light settings) on 4 vCPUs (Intel Xeon), summing to 32 min.", "r²SCAN+rVV10 single point, 8 runs (spin-polarised): from 90 s (16 atoms, 40 k-points, light settings) to 10 min (8 atoms, 192 k-points) on 16 vCPUs, summing to 45 min.", "r²SCAN+rVV10 relaxation, 2 runs (8 atoms, spin-polarised, 6 steps): 3.3 min (168 k-points) and 4.9 min (80 k-points) on 16 vCPUs (Intel Xeon).", "r²SCAN+rVV10 relaxation, 2 runs (16 atoms, spin-polarised): 28 min (100 k-points, 2 steps) and 2.4 h (48 k-points, 20 steps) on 32 vCPUs (Intel Xeon).", "r²SCAN+rVV10 single point, with its SCF unconverged (8 atoms, 80 k-points, spin-polarised, light settings): 7.9 min on 4 vCPUs (Intel Xeon).", "r²SCAN+rVV10 relaxation, with its SCF unconverged, 2 runs (16 atoms, spin-polarised): 4.6 min (48 k-points) and 11 min (100 k-points) on 16 vCPUs.", "r²SCAN+rVV10 single point with band energies, 7 runs (8 atoms, 168 k-points, spin-polarised): from 1.8 min to 6.7 min (both of those: bands at 148 k-points) on 16 vCPUs, summing to 27 min.", "r²SCAN+rVV10 single point with band energies (8 atoms, 50 k-points, bands at 19 k-points, spin-polarised): 7.5 min on 4 vCPUs (Intel Xeon).", "r²SCAN+rVV10+SOC single point with band energies, 2 runs (8 atoms, 50 k-points): 7.1 min (with a search for the band edges over many further k-points) and 8.1 min (bands at 19 k-points) on 16 vCPUs.", "r²SCAN+rVV10 single point with a light search for a lower state (8 atoms, 168 k-points, spin-polarised): 5.2 min on 16 vCPUs (Intel Xeon).", "Together these used 127 vCPU-hours."]}}